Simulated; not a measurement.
{"formula": "CuO", "space_group": "P4_2/mmc", "property": "relaxed structure and ground state", "method": {"name": "revPBE+D3", "program": "dft", "in_general": "The crystal is relaxed with density functional theory in a plane-wave PAW code, using revPBE+D3, with spin. That is revPBE, a GGA functional, with the D3(BJ) correction for dispersion forces. DFT starts from a learned potential's guess (PET-MAD or PET-OMat) where that lies near the starting structure, and from the starting structure too where the guess goes far. A few collinear magnetic orders are tried wherever a moment survives, and the relaxation keeps the starting symmetry unless such an order lowers it. All this is at 0 K, for perfectly ordered crystals, without zero-point energy, spin–orbit coupling or a Hubbard U."}, "structure": {"cell": {"a": 2.9, "c": 5.169}, "sites": [["Cu", "2c", 0, 0.5, 0], ["O", "2e", 0, 0, 0.25]], "relaxed_in": "revPBE+D3", "starting_structure": "a measured one from the Crystallography Open Database", "before_relaxation": {"space_group": "C2/c", "cell": {"a": 4.684, "b": 3.423, "c": 5.129, "beta": 99.54}, "sites": [["Cu", "4c", 0.25, 0.25, 0], ["O", "4e", 0, 0.0816, 0.25]]}}, "values": {"volume_Å3_per_atom": 10.87, "density_g_per_cm3": 6.08, "formation_energy_eV_per_atom": -0.387, "band_gap_eV": 0.0, "magnetic_order": "none"}, "measured": ["The calculation began from the structure of COD 7212242 (Volanti et al., CrystEngComm, 2010, doi:10.1039/b922978g)."], "notes_on_the_results": {"notes": ["Relaxed CuO: space group P4_2/mmc, 4 atoms in the primitive cell, 10.87 Å³ per atom, 6.08 g/cm³", "The crystal began in space group C2/c with 4 atoms in the primitive cell, and ended within 0.03 Å of this higher symmetry.", "Neighbours: Cu has 4 O at 1.94 Å and 4 Cu at 2.90 Å [CuO₄ square, angles 83 to 97°]. O has 4 Cu at 1.94 Å.", "DFT ends in this structure both from the starting structure and from a learned potential's guess.", "Formation energy: −0.387 eV per atom, from fcc Cu (space group Fm-3m) and O₂ molecules.", "Magnetism: no moments.", "This is the lowest state found from seven collinear starts. On the structure relaxed from parallel spins, rougher runs with fewer k-points give the states these energies in meV per Cu: parallel, −0.6; no moments, 0. With each relaxed and with the full k-points, none of them keeps its moments.", "Band gap (revPBE+D3): none, so it is a metal. The density of states at the Fermi level, averaged over about 0.1 eV, is 0.56 per eV per atom."]}, "run_times": {"this_calculation": ["revPBE+D3 single point, 18 runs: from 4 s (4 atoms, 432 k-points, light settings) to 19 s (8 atoms, 216 k-points, spin-polarised, light settings) on 4 vCPUs (AMD EPYC), summing to 2.8 min.", "revPBE+D3 relaxation, 3 runs (4 atoms): from 6 s (324 k-points, 2 steps) to 22 s (980 k-points, 11 steps) on 4 vCPUs (AMD EPYC), summing to 40 s.", "revPBE+D3 relaxation, 3 runs (4 atoms): from 7 s (864 k-points, spin-polarised, 8 steps) to 13 s (4,608 k-points, 5 steps) on 16 vCPUs (AMD EPYC), summing to 27 s.", "revPBE+D3 single point with band energies (4 atoms, 980 k-points, bands at 1,214 k-points): 15 s on 4 vCPUs (AMD EPYC).", "s-dftd3, D3 dispersion energies at several volumes (4 atoms): 1 s on 4 vCPUs (Intel Xeon).", "Together these used 22 vCPU-minutes."]}}